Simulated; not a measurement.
{"formula": "CsPHS3", "space_group": "Cm", "property": "refractive index and optical absorption", "method": {"name": "r²SCAN+rVV10 by independent particles, moved to HSE06's gap, without excitons, local fields, phonons or spin–orbit coupling", "program": "dft", "known_error": "In our tests on 54 crystals with direct gaps over 1.2 eV, it missed the refractive index measured below the gap by 3% on average, while Abbe numbers were about a quarter too high, and absorption near the edge was often only half the measured."}, "notes": ["Local fields, which are strong in a molecule or a molecular ion, would lower the index most along its bonds, and can halve the birefringence.", "The onsets share the error of HSE06's gap. In our tests on 150 semiconductors to which it gave 1 to 4 eV, HSE06 missed the measured gap by 0.3 eV on average, and was up to about 1 eV too narrow in ionic ones.", "The remaining notes are on the crystal's structure and ground state.", "The gap in r²SCAN+rVV10 is typically 20 to 30% too narrow, by our tests."], "structure": {"cell": {"a": 12.598, "b": 7.231, "c": 6.646, "beta": 99.43}, "sites": [["Cs", "2a", 0, 0, 0], ["Cs", "2a", 0.3778, 0, 0.4172], ["P", "2a", 0.6624, 0, 0.0434], ["P", "2a", 0.7043, 0, 0.3866], ["H", "4b", 0.1973, 0.2726, 0.7529], ["S", "2a", 0.5068, 0, 0.9403], ["S", "2a", 0.8647, 0, 0.4527], ["S", "4b", 0.1317, 0.2641, 0.4533], ["S", "4b", 0.2433, 0.2645, 0.9633]], "relaxed_in": "r²SCAN+rVV10", "starting_structure": "a guess, made by putting other elements into another crystal's structure, and relaxing or resizing it with learned potentials"}, "values": {"refractive_index_at_long_wavelengths": 2.06, "electronic_permittivity": 4.26, "refractive_index_at_589_nm": 2.14, "refractive_index_at_589_nm_by_polarisation": {"along b": 2.1, "at 39° from a": 2.11, "at 48° from c": 2.2}, "birefringence_at_long_wavelengths": 0.09, "birefringence_at_589_nm": 0.104, "abbe_number": 20, "onset_of_direct_absorption_at_1_per_μm_eV": 3.86, "onset_above_band_gap_eV": 0.92, "onset_of_direct_absorption_at_10_per_μm_eV": 4.46, "direct_absorption_at_589_nm_per_μm": 0, "efficiency_of_an_ideal_solar_cell_0.5_μm_thick_by_direct_absorption_percent": 0.4}, "ground_state": {"method": "r²SCAN+rVV10", "program": "dft", "energy_above_hull_meV_per_atom": 0, "magnetic_order": "none"}, "notes_on_the_results": {"notes": ["Every transition is moved up by 0.75 eV, which makes the least direct gap 2.94 eV, as in HSE06. That is also its band gap.", "The transition across r²SCAN+rVV10's least direct gap, at Γ, is weak: its Kane energy 2|p|²/m is 0.01 eV, as a mean over polarisations. The first transition at that point whose mean Kane energy is 1 eV or more lies 1.64 eV higher.", "Direct absorption that is under 1 per μm, but can still matter in a thick piece, begins at the least direct gap of 2.94 eV.", "Some polarisation reaches 1 per μm at 3.65 eV, and at 4.09 eV all of them do, a spread of 0.44 eV. The first polarisation lies at 33° from c and the last at 40° from a, 88° apart.", "Up to 10 eV, the mean ε₂, smoothed by 0.1 eV, has peaks of 5.7 at 5.5 eV, 5.6 at 7.1 eV and 6.3 at 8.7 eV.", "Sunlight (AM1.5G) offers 2.2 mA/cm² above the band gap of 2.94 eV, of which a film 500 nm thick on a mirror, with no reflection at its front, absorbs 0.2. With only the radiative loss of a perfect absorber with that gap, a film's efficiency would be 0.4%."]}, "run_times": {"this_property": ["HSE06 single point with band energies (12 atoms, 32 k-points, bands at 2 k-points): 27 s on 16 vCPUs (Intel Xeon).", "r²SCAN+rVV10 single point with independent-particle optics (12 atoms, 72 k-points, 36-point k-mesh for the optics, 88 bands, k·p interpolation between the k-points): 82 s on 4 vCPUs (Intel Xeon).", "r²SCAN+rVV10 single point with independent-particle optics (12 atoms, 72 k-points, 1 k-point for the optics, 22 empty bands): 44 s on 4 vCPUs (Intel Xeon).", "Together these used 16 vCPU-minutes."]}}